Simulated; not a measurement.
{"formula": "AgCu4F7", "space_group": "Imm2", "property": "relaxed structure and formation energy", "method": {"name": "r²SCAN+U (U = 3 eV on Cu)", "program": "dft", "known_error": "On oxides, oxysalts and halides of mono- and divalent Cu in our tests, each left out of the fit of its elements' energies, it missed measured formation enthalpies by 0.02 eV per atom on average. Its competing phases and elements may have used any of our builds. Put on one zero, their energies agreed within 0.13 meV per atom in nine of ten, but about one magnetic run in fifty ended in another state."}, "notes": ["A learned potential took the relaxation's first steps, and DFT finished it. No distortion of lower symmetry was looked for, except any that an order of spins or orbitals brings, so the crystal may be unstable against one.", "The hull is built from a list of measured and predicted phases of these elements, in the same method. Most of those were relaxed by a learned potential and then loosely by DFT, which in a few left the potential's cell as it was.", "The energies of the metals with a U, and of O₂, F₂ and Cl₂, each have a shift that is fitted to measured formation enthalpies.", "A label such as Cu1 counts that element's sites, in the structure's order.", "The formation energy is relative to fcc Ag, Cu's fitted energy and F₂'s fitted energy.", "Our list of phases has no other structure of this formula, so none was compared.", "Its gap is called direct or indirect in the zone of the magnetic cell, which is twice as large as the crystal's primitive cell and folds its bands.", "In our tests on five chlorides and bromides, the gap in r²SCAN with a U was up to 1.5 eV too narrow. We have tested no fluoride, whose gap may be several eV too narrow.", "r²SCAN+U can choose the wrong magnetic order, or give one to a crystal that really has none.", "Where Cu is beyond divalent, the gap and the moments can be false: r²SCAN with a U gave both to LaCuO₃, whose films are paramagnetic metals (Wang et al., arXiv:2504.07369, 2025)."], "caution": "Some of these results are doubtful; see the notes after them.", "structure": {"cell": {"a": 3.876, "b": 16.15, "c": 4.746}, "sites": [["Ag", "2a", 0, 0, 0], ["Cu", "4d", 0, 0.2425, 0.4737], ["Cu", "4d", 0, 0.4241, 0.1446], ["F", "2b", 0, 0.5, 0.8284], ["F", "4d", 0, 0.1278, 0.4849], ["F", "4d", 0, 0.2562, -0.0214], ["F", "4d", 0, 0.3586, 0.4772]], "relaxed_in": "r²SCAN+U (U = 3 eV on Cu)", "before_relaxation": {"source": "a calculated one from the Alexandria database", "space_group": "Imm2", "cell": {"a": 3.919, "b": 16.091, "c": 4.983}, "sites": [["Ag", "2a", 0, 0, 0], ["Cu", "4d", 0, 0.2452, 0.4994], ["Cu", "4d", 0, 0.4216, 0.1475], ["F", "2b", 0, 0.5, 0.852], ["F", "4d", 0, 0.1243, 0.5302], ["F", "4d", 0, 0.2579, 0.0022], ["F", "4d", 0, 0.3671, 0.4843]]}}, "values": {"formation_energy_eV_per_atom": -1.507, "energy_above_hull_meV_per_atom": 136, "band_gap_eV": 0.84, "gap_is_direct": false, "least_direct_gap_eV": 0.91, "density_g_per_cm3": 5.53, "volume_Å3_per_atom": 12.38, "magnetic_order": "antiferromagnetic", "kind_of_order_is_decided_in_this_method": true, "net_moment_μB_per_formula_unit": 0.0, "dimensions_of_bonding": 3, "is_polar": true, "nearest_neighbours_Å": {"Cu–F": 1.85, "Ag–F": 2.49}, "neighbours": {"Ag": "2 F at 2.49 Å (102° apart) and 4 Cu at 2.85 Å", "Cu1": "6 F (4 at 1.85 to 1.94 and 2 at 2.36 to 2.41 Å) [CuF₆ octahedron, uneven bonds, angles 84 to 97°]", "Cu2": "4 F (1 at 1.90, 1 at 1.94 and 2 at 2.24 Å, the nearest two 175° apart), 1 Cu at 2.45 Å and 2 Ag at 2.85 Å [CuF₄, with angles of 89, 94, 120 and 175°]", "F1": "2 Cu at 1.94 Å (79° apart) and 2 Ag at 2.49 Å", "F2": "3 Cu (1 at 1.85 and 2 at 2.24 Å)", "F3": "4 Cu (2 at 1.94, 1 at 2.36 and 1 at 2.41 Å, the nearest two 178° apart)", "F4": "2 Cu at 1.87 and 1.90 Å (123° apart)"}, "shortest_distances_of_other_pairs_Å": {"Ag–Ag": 3.88}, "lowest_mixture_of_other_formulas": [{"formula": "CuF2", "space_group": "P2_1/c", "share_of_atoms": 0.875, "formation_energy_eV_per_atom": -1.878, "structure_is_from": "the Materials Project"}, {"formula": "Ag", "share_of_atoms": 0.083}, {"formula": "Cu", "share_of_atoms": 0.042}], "energy_above_that_mixture_meV_per_atom": 136}, "notes_on_the_results": {"notes": ["Through its 6 F, Cu1 shares edges with 4 Cu, and corners with 7 Cu (Cu–F–Cu 113 to 178°). Through its 4 F, Cu2 shares corners with 6 Cu (Cu–F–Cu 79 to 123°). That count leaves out Ag.", "The lowest calculated mixture of competing phases rests on the fitted energy of Cu, with which that metal's compounds are usually off by 0.1 eV for each of its atoms, and seldom by over 0.3. Alloys and other metal-rich compounds of Cu are left out in r²SCAN+U, and one of them might lower the mixture.", "Occupations of the d shells' natural orbitals, out of 1 for each spin, with U = 3 eV on Cu: Cu1, majority 1.00 × 2, 0.99 × 2, 0.98 and minority 1.00 × 2, 0.99 × 2, 0.26; Cu2, majority 1.00 × 2, 0.99, 0.98, 0.92 and minority 1.00 × 3, 0.98, 0.85.", "The electrons with a U may settle in several states, and this is the lowest that a search found in this cell."]}, "run_times": {"relaxation_and_ground_state": ["The learned potential PET-MAD, first guess at the structure, which DFT may not use (12 atoms): 10 s on 4 vCPUs (AMD EPYC).", "r²SCAN+U single point, 12 runs: from 20 s (12 atoms, 240 k-points, light settings) to 47 s (12 atoms, 240 k-points, spin-polarised, light settings) on 4 vCPUs (AMD EPYC), summing to 6.5 min.", "r²SCAN+U single point, 11 runs (spin-polarised): from 15 s (12 atoms, 240 k-points, light settings) to 2.3 min (24 atoms, 400 k-points) on 16 vCPUs (AMD EPYC), summing to 6.9 min.", "r²SCAN+U search for the lowest filling of the orbitals, 2 runs (spin-polarised, light settings): 67 s (24 atoms, 12 k-points) and 1.7 min (12 atoms, 15 k-points) on 4 vCPUs (AMD EPYC).", "r²SCAN+U relaxation, 2 runs (spin-polarised): 35 s (12 atoms, 288 k-points, 8 steps) and 51 s (24 atoms, 60 k-points, 6 steps) on 16 vCPUs (AMD EPYC).", "r²SCAN+U single point with band energies, 3 runs (24 atoms, 400 k-points, spin-polarised): from 2.0 min (bands at 15 k-points) to 2.9 min (bands at 167 k-points) on 16 vCPUs (AMD EPYC), summing to 7.2 min.", "Together these used 4.8 vCPU-hours."]}}